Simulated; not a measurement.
{"formula": "Rb2SnI2Br4", "space_group": "I4/m", "property": "spin–orbit splittings at the band edges", "method": {"name": "r²SCAN with spin–orbit coupling", "program": "our DFT code", "known_error": "In our tests on 11 semiconductors with no atom heavier than tellurium, r²SCAN's split-off energies were typically 5% under the measured ones (in Carrier and Wei, arXiv:cond-mat/0403409), while its gaps are usually too narrow, and its spin splittings have had only one test against measurement (Sakano et al., arXiv:1205.3005)."}, "notes": ["The bands, and so the gap, were made self-consistent with spin–orbit coupling, with no atom moved.", "The crystal has an inversion, which with time reversal keeps every level twofold, so no band's spins are split.", "The remaining notes are on the crystal's structure and ground state.", "The gap of a halide in r²SCAN+rVV10 is typically 25 to 35% too narrow, by our tests.", "With spin–orbit coupling a gap in r²SCAN+rVV10 is usually too narrow, so it needn't be nearer the real one than the gap without."], "values": {"r²SCAN_gap_without_the_coupling_eV": 1.32, "r²SCAN_gap_with_the_coupling_eV": 1.15, "valence_top_at": "Γ", "conduction_bottom_at": "Γ", "valence_spin_splitting_meV": 0, "valence_spin_splitting_coefficient_α_eV_Å": 0, "conduction_spin_splitting_meV": 0, "conduction_spin_splitting_coefficient_α_eV_Å": 0}, "structure": {"cell": {"a": 7.578, "c": 11.332}, "sites": [["Rb", "4d", 0, 0.5, 0.25], ["Sn", "2a", 0, 0, 0], ["I", "4e", 0, 0, 0.2514], ["Br", "8h", 0.1983, 0.2853, 0]], "relaxed_in": "r²SCAN+rVV10", "starting_structure": "a calculated one, made by putting other elements into a structure from the Materials Project or the Crystallography Open Database and relaxing it with the learned potential PET-OMat"}, "ground_state": {"method": "r²SCAN+rVV10", "program": "our DFT code", "energy_above_hull_meV_per_atom": 9, "magnetic_order": "none"}, "repeats": [{"of": "a study of the band edges with spin–orbit coupling", "report": ["VASP calculated the crystal again in r²SCAN with spin–orbit coupling, self-consistently and with no atom moved. VASP's levels were taken at the k-points of our DFT code's edges. The bands without the coupling are our DFT code's.", "Band gap with the coupling: 1.14 eV, direct, at Γ.", "Without the coupling, neither edge is a threefold level that lies clear of the other bands, so no split-off energy is given.", "The crystal has an inversion, which with time reversal keeps every level twofold, so no band's spins are split."]}], "notes_on_the_results": {"notes": ["Without the coupling, neither edge is a threefold level that lies clear of the other bands, so no split-off energy is given."]}, "run_times": {"this_property": ["Our DFT code, r²SCAN single point, 2 runs (9 atoms): 4 s (3×3×3 k-mesh) and 11 s (5×5×5 k-mesh) on 4 vCPUs (Intel Xeon).", "Our DFT code, r²SCAN single point with band energies, 2 runs (9 atoms, 3×3×3 k-mesh): 7 s (bands at 3 k-points) and 15 s (bands at 53 k-points) on 4 vCPUs (Intel Xeon).", "Our DFT code, r²SCAN+SOC single point with band energies (9 atoms, 3×3×3 k-mesh, with a search for the band edges over many further k-points): 4 s on 16 vCPUs (AMD EPYC).", "Together these used 3.5 vCPU-minutes."]}}